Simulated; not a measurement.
{"title": "SiH₂CH₃* → SiH₂* + CH₃*, at neighbouring atoms of two dimers in one row (Si–SiH₂CH₃ and Si–H) on Si(001)-2×1", "sort": "decomposition of an adsorbed fragment", "process": "epitaxy on Si from the vapour, or its doping, pretreatment or contamination", "equation": "SiH₂CH₃* → SiH₂* + CH₃*", "surface": "Si(001)-2×1: rows of dimers, eight to a cell. It is clean but for the reacting site. The site is neighbouring atoms of two dimers in one row (Si and Si), of which the first bears SiH₂CH₃ and the second H. In the equation, * marks a group on the surface.", "series": [{"series": "decomposition of an adsorbed fragment, as the site changes (reaction: SiH₂CH₃* → SiH₂* + CH₃*; crystal: Si; face: (001)-2×1; cover of the other sites: none; other atom's group: H)", "what_changes": "the site", "here": "at neighbouring atoms of two dimers in one row (Si–SiH₂CH₃ and Si–H)"}, {"series": "decomposition of an adsorbed fragment, as the reaction changes (crystal: Si; face: (001)-2×1; cover of the other sites: none; site: neighbouring atoms of two dimers in one row; other atom's group: H)", "what_changes": "the reaction", "here": "SiH₂CH₃* → SiH₂* + CH₃*, at neighbouring atoms of two dimers in one row (Si–SiH₂CH₃ and Si–H)"}, {"series": "decomposition of an adsorbed fragment, as the crystal changes (reaction: SiH₂CH₃* → SiH₂* + CH₃*; face: (001)-2×1; cover of the other sites: none; site: neighbouring atoms of two dimers in one row; other atom's group: H)", "what_changes": "the crystal", "here": "Si, at neighbouring atoms of two dimers in one row (Si–SiH₂CH₃ and Si–H)"}], "method": {"slab": "The slab has 7 atomic layers, and was built at the bulk's r²SCAN+rVV10 lattice constants. Its lowest two layers are held, as is the underside's ending of H. The top's reconstruction and cover were chosen, and weren't tested against others. For this record DFT relaxed all but the 64 held atoms of the slab's 152 (Si₁₁₃CH₃₈), in a periodic cell of 15.37 by 15.37 Å at 90° (2.36 nm²) that is 25 Å high.", "dft": "Plane-wave PAW DFT in our DFT code, with a cutoff of 510 eV (around which the plane waves fade out), the single k-point (0.25, 0.25), Gaussian smearing of 0.02 eV and a dipole correction. Structures were converged on r²SCAN+rVV10's own forces, to 0.03 eV/Å unless a doubt says otherwise, by our optimiser, in which a learned potential only chooses the next point. Each energy is then a single point with a search for lower electronic states, magnetic ones included. The values in HSE06-D3(BJ), rev-vdW-DF2 and RPBE are such single points on r²SCAN+rVV10's structures, and not those methods' own minima or saddles. RPBE has no dispersion term, so can put a state that dispersion binds, as it does a large adsorbed molecule, far too high.", "search": "Paths were searched with the potential PET-MAD (PET-MAD-S 1.6, learned from r²SCAN without spin), with D3(BJ) added. From 10 choices of reacting atoms it relaxed 112 poses with the bonds half made, tried to climb from 16 of them to saddles, and drove the bonds from 10 other starts, and found 4 paths, repeats included. The choices were of these sorts: the group's CH₃ moves to a surface Si atom that is bonded to its site, and its Si atom bonds to a surface Si atom that is bonded to its site; the group's CH₃ moves to a surface Si atom that is bonded to its site, and its Si atom bonds to a surface Si atom that is two bonds from its site; the group's CH₃ moves to a surface Si atom that is bonded to its site, and its Si atom bonds to a surface Si atom that is three or more bonds from its site; the group's CH₃ moves to a surface Si atom that is two bonds from its site, and its Si atom bonds to a surface Si atom that is bonded to its site; the group's CH₃ moves to a surface Si atom that is two bonds from its site, and its Si atom bonds to a surface Si atom that is three or more bonds from its site; the group's CH₃ moves to a surface Si atom that is three or more bonds from its site, and its Si atom bonds to a surface Si atom that is bonded to its site; the group's CH₃ moves to a surface Si atom that is three or more bonds from its site, and its Si atom bonds to a surface Si atom that is two bonds from its site; the group's CH₃ moves to a surface Si atom that is three or more bonds from its site, and its Si atom bonds to a surface Si atom that is three or more bonds from its site. 3 of the lowest paths were then tried in DFT. The record gives one that runs downhill from the gas if there is one, and otherwise the lowest, preferring those without side reactions. Each saddle has a negative curvature in DFT, and was followed down on both sides. A lower path, or another reaction altogether, may exist.", "zero_point_terms": "They are harmonic, from the vibrations of 13 atoms at and around the reacting bonds, with all the others held. Each is for r²SCAN+rVV10's own states, and needn't suit a method whose value is between others."}, "known_errors": ["This sort of step missed our check against measurements. Against a barrier that we estimated from the measured lifetime of SiH₃ on Si(001) and an assumed prefactor, with zero-point terms added and the lowest of our mechanisms, r²SCAN+rVV10 was 0.34 eV too low (36% of its size). On the same structures the error was 0.34 eV (37%) in HSE06-D3(BJ), 0.53 eV (56%) in rev-vdW-DF2, 0.40 eV (43%) in RPBE.", "In 94 random steps of this kind, a second search with two to four times the tries found a path more than 0.1 eV lower, or one with no barrier, in 6, where barriers averaged 1.0 eV. Six slower ones hadn't ended, and neither search can find a mechanism that wasn't among its routes.", "On our structures, mostly of non-metals, VASP's single points repeated 133 of r²SCAN+rVV10's barriers to 0.008 eV on average (1% of their mean size), and 159 reaction energies to 0.012 eV (1%). A finer k-mesh moved such values by under 0.01 eV on average (under 1%), and by 0.17 eV at most.", "Energies are electronic ones, extrapolated to no smearing, with no zero-point, thermal or entropy terms and no spin–orbit coupling. They hold for this slab and coverage, and the slab's size wasn't varied for this case."], "doubts": ["Some of these results are doubtful; see the notes after them."], "reacting_bonds": {"site_and_mechanism": "the group's CH₃ moves to a surface Si atom that is bonded to its site, and its Si atom bonds to a surface Si atom that is bonded to its site", "bonds_to_form": ["C147–Si12", "Si146–Si12"], "bonds_to_break": ["Si146–C147"], "bonds_free_to_break_or_stay": ["Si11–Si12"]}, "outcome": "One saddle was found on the path.", "values": [{"quantity": "barrier", "definition": "The energy of the saddle less that of the surface before the step.", "eV": {"r²SCAN+rVV10": 1.14, "HSE06-D3(BJ)": 1.13, "rev-vdW-DF2": 0.97, "RPBE": 1.17}, "agreement": "The slab's 3 methods with dispersion span 0.17 eV, or 15% of r²SCAN+rVV10's value.", "zero_point_term_to_add_eV": {"r²SCAN+rVV10": -0.02}}, {"quantity": "reverse barrier", "definition": "The energy of the saddle less that of the path's end.", "eV": {"r²SCAN+rVV10": 1.31, "HSE06-D3(BJ)": 1.33, "rev-vdW-DF2": 1.09, "RPBE": 1.05}, "agreement": "The slab's 3 methods with dispersion span 0.24 eV, or 18% of r²SCAN+rVV10's value.", "zero_point_term_to_add_eV": {"r²SCAN+rVV10": 0.0}}, {"quantity": "reaction energy", "definition": "The energy of the path's end less that of the surface before the step. It's negative where the step releases energy. The product is the minimum in which this path ends, and may not be the lowest.", "eV": {"r²SCAN+rVV10": -0.17, "HSE06-D3(BJ)": -0.2, "rev-vdW-DF2": -0.12, "RPBE": 0.12}, "agreement": "The slab's 3 methods with dispersion agree on the sign, and span 0.08 eV, or 47% of r²SCAN+rVV10's value. RPBE, without dispersion, has the opposite sign to r²SCAN+rVV10.", "zero_point_term_to_add_eV": {"r²SCAN+rVV10": -0.01}}, {"quantity": "reaction energy to the lowest product found", "definition": "The same equation's energy, to the lowest product of a separate search over sites and conformers, which a learned potential proposed and DFT relaxed. No path to that product was calculated. This case's series take this value. Its route or site, before it relaxed: the group's CH₃ moves to a surface Si atom that is three or more bonds from its site, and its Si atom bonds to a surface Si atom that is two bonds from its site. In it Si7 is bonded to Si23, Si19, Si146 and Si8; Si8 is bonded to C147, Si24, Si20 and Si7; Si146 is bonded to H151, H152, Si11 and Si7; C147 is bonded to H150, H148, H149 and Si8.", "eV": {"r²SCAN+rVV10": -0.93, "HSE06-D3(BJ)": -0.85, "rev-vdW-DF2": -0.69, "RPBE": -0.56}, "agreement": "The slab's 3 methods with dispersion agree on the sign, and span 0.24 eV, or 26% of r²SCAN+rVV10's value. RPBE, without dispersion, has the same sign as r²SCAN+rVV10."}], "rate_constants": {"about": "log₁₀ of rates in s⁻¹ over one saddle at one site, by harmonic transition-state theory. Each takes its method's energies, and r²SCAN+rVV10's quantum vibrations of the atoms that the zero-point terms cover, with those under 50 cm⁻¹ raised to that. The spread is that of the methods with dispersion. It isn't the whole error, since tunnelling, other paths, anharmonic motion and the other atoms' entropy are left out. None is given where a barrier is too low for the theory, or from a molecule that the method binds by under 3kT. They haven't been checked against measurements, and aren't rates of growth or etching.", "tables": [{"of": "From the surface before the step over the saddle.", "rates": [{"celsius": 400, "log10_per_second": {"r²SCAN+rVV10": 3.2, "HSE06-D3(BJ)": 3.3, "rev-vdW-DF2": 4.5, "RPBE": 3.0}, "spread_in_decades": 1.3}, {"celsius": 600, "log10_per_second": {"r²SCAN+rVV10": 5.2, "HSE06-D3(BJ)": 5.2, "rev-vdW-DF2": 6.1, "RPBE": 5.0}, "spread_in_decades": 0.9}, {"celsius": 800, "log10_per_second": {"r²SCAN+rVV10": 6.4, "HSE06-D3(BJ)": 6.4, "rev-vdW-DF2": 7.2, "RPBE": 6.2}, "spread_in_decades": 0.8}, {"celsius": 1000, "log10_per_second": {"r²SCAN+rVV10": 7.2, "HSE06-D3(BJ)": 7.2, "rev-vdW-DF2": 7.9, "RPBE": 7.1}, "spread_in_decades": 0.7}]}, {"of": "Backwards from the path's end over the saddle.", "rates": [{"celsius": 400, "log10_per_second": {"r²SCAN+rVV10": 2.6, "HSE06-D3(BJ)": 2.4, "rev-vdW-DF2": 4.2, "RPBE": 4.5}, "spread_in_decades": 1.8}, {"celsius": 600, "log10_per_second": {"r²SCAN+rVV10": 4.8, "HSE06-D3(BJ)": 4.7, "rev-vdW-DF2": 6.1, "RPBE": 6.3}, "spread_in_decades": 1.4}, {"celsius": 800, "log10_per_second": {"r²SCAN+rVV10": 6.2, "HSE06-D3(BJ)": 6.1, "rev-vdW-DF2": 7.3, "RPBE": 7.5}, "spread_in_decades": 1.2}, {"celsius": 1000, "log10_per_second": {"r²SCAN+rVV10": 7.2, "HSE06-D3(BJ)": 7.1, "rev-vdW-DF2": 8.1, "RPBE": 8.2}, "spread_in_decades": 1.0}]}]}, "notes": ["HSE06-D3(BJ)'s values are less sure, since the program warned of the surface before the step, the saddle and the path's end (dispersion reference change)."], "states": {"about": "All of these are r²SCAN+rVV10's, unless a key names another method. An atom's number is its place in the cell, and a bonded neighbour is any atom within about 1.3 times the sum of the covalent radii, which at a saddle can be a mere contact. Energies count from the surface before the step, with any arriving gas far away. An imaginary wavenumber is from DFT's curvature along a direction that the optimiser's model gave, so its size is a lower limit. Stiff vibrations are the harmonic ones above 1300 cm⁻¹, of the atoms around the reacting bonds alone. Bader's charges are left out where their basins were doubtful, and on a slab with covalent bonds between like atoms, where their signs can mislead. Löwdin's are on another scale, and are too positive by the electrons that their orbitals miss, as their mean shows. Atoms' moments are Hirshfeld's. A slab's gap and edges are those of the whole thin slab at its k-points, surface states and underside included, so they aren't the material's own. Those points omit Γ, so they can overstate even the slab's gap, and serve only to compare states. The dipole is the whole cell's, and is positive where its positive end is on top.", "in_order": [{"state": "the surface before the step", "is": "a minimum", "energy_eV": 0.0, "lengths_Å": {"C147–Si12": 4.16, "Si146–Si12": 3.95, "Si146–C147": 1.87, "Si11–Si12": 2.4}, "stiff_vibrations_per_cm": [1446, 1451, 2180, 2188, 3022, 3108, 3111], "bonded_neighbours_Å": {"Si11": "Si146 2.35, Si27 2.36, Si23 2.36, Si12 2.40", "Si12": "Si24 2.34, Si28 2.35, Si11 2.40", "Si146": "H151 1.49, H152 1.49, C147 1.87, Si11 2.35", "C147": "H149 1.09, H150 1.09, H148 1.09, Si146 1.87"}, "loewdin_charges_e": {"Si11": 0.0, "Si12": 0.04, "Si146": 0.61, "C147": -0.75, "mean of all atoms": 0.04}, "moments_muB": {"cell": 0.0, "Si16": 0.56, "Si12": -0.55}, "gap_eV": {"r²SCAN+rVV10": 0.58, "HSE06-D3(BJ)": 0.94}, "band_edges_from_the_vacuum_eV": {"r²SCAN+rVV10": {"highest_filled": -5.1, "lowest_empty": -4.52}, "HSE06-D3(BJ)": {"highest_filled": -5.26, "lowest_empty": -4.32}}, "dipole_e_Å": -0.06}, {"state": "the path's start", "is": "a minimum", "energy_eV": 0.01, "lengths_Å": {"C147–Si12": 4.06, "Si146–Si12": 3.95, "Si146–C147": 1.87, "Si11–Si12": 2.4}}, {"state": "the saddle", "is": "a saddle", "energy_eV": 1.14, "lengths_Å": {"C147–Si12": 2.06, "Si146–Si12": 2.62, "Si146–C147": 2.27, "Si11–Si12": 2.43}, "angles_deg": {"Si146–C147–Si12": 74, "Si11–Si12–C147": 110, "C147–Si146–Si12": 49, "Si11–Si12–Si146": 53}, "imaginary_wavenumber_per_cm": 172, "stiff_vibrations_per_cm": [1419, 1438, 2212, 2239, 2984, 3033, 3107], "bonded_neighbours_Å": {"Si11": "Si146 2.26, Si27 2.35, Si23 2.36, Si12 2.43", "Si12": "C147 2.06, Si24 2.35, Si28 2.37, Si11 2.43", "Si146": "H151 1.48, H152 1.48, Si11 2.26, C147 2.27", "C147": "H150 1.09, H149 1.10, H148 1.10, Si12 2.06, Si146 2.27"}, "loewdin_charges_e": {"Si11": -0.01, "Si12": 0.31, "Si146": 0.62, "C147": -0.72, "mean of all atoms": 0.04}, "gap_eV": {"r²SCAN+rVV10": 0.42, "HSE06-D3(BJ)": 0.76}, "dipole_e_Å": 0.21}, {"state": "the path's end", "is": "a minimum", "energy_eV": -0.17, "lengths_Å": {"C147–Si12": 1.89, "Si146–Si12": 2.35, "Si146–C147": 3.48, "Si11–Si12": 3.75}, "stiff_vibrations_per_cm": [1428, 1434, 2165, 2181, 3002, 3086, 3103], "bonded_neighbours_Å": {"Si11": "Si146 2.32, Si27 2.33, Si23 2.33", "Si12": "C147 1.89, Si146 2.35, Si24 2.36, Si28 2.36", "Si146": "H152 1.49, H151 1.49, Si11 2.32, Si12 2.35", "C147": "H148 1.09, H149 1.09, H150 1.09, Si12 1.89"}, "loewdin_charges_e": {"Si11": 0.01, "Si12": 0.37, "Si146": 0.26, "C147": -0.72, "mean of all atoms": 0.04}, "moments_muB": {"cell": 0.0, "Si16": 0.58, "Si11": -0.57}, "gap_eV": {"r²SCAN+rVV10": 0.56, "HSE06-D3(BJ)": 0.93}, "dipole_e_Å": -0.11}]}, "structures": {"about": "Positions in Å of the reacting groups and the atoms that hold them, with the vacuum along +z. The slab is periodic in its plane, so two bonded atoms may be printed a cell apart. The minima and saddles are r²SCAN+rVV10's.", "the path's start": "Si11 8.34 7.68 15.01; Si12 10.75 7.69 14.93; Si23 7.80 5.72 13.81; Si24 11.44 5.79 13.76; Si27 7.79 9.60 13.76; Si28 11.45 9.61 13.78; Si146 7.52 7.86 17.20; C147 8.74 8.76 18.30; H148 8.33 8.91 19.29; H149 9.66 8.18 18.39; H150 9.00 9.73 17.88; H151 6.23 8.61 17.11; H152 7.22 6.50 17.74", "the saddle": "Si11 8.33 7.69 14.81; Si12 10.76 7.74 14.78; Si23 7.82 5.64 13.78; Si24 11.43 5.74 13.72; Si27 7.81 9.71 13.75; Si28 11.39 9.78 13.75; Si146 9.23 7.65 16.89; C147 11.48 7.87 16.70; H148 11.24 7.40 17.66; H149 12.39 7.32 16.42; H150 11.70 8.92 16.87; H151 9.23 8.83 17.79; H152 9.25 6.38 17.65", "the path's end": "Si11 7.71 7.68 15.08; Si12 11.47 7.70 15.21; Si23 7.75 5.72 13.81; Si24 11.47 5.82 13.78; Si27 7.74 9.61 13.77; Si28 11.47 9.58 13.79; Si146 9.52 7.73 16.52; C147 12.99 7.68 16.32; H148 12.96 6.83 17.00; H149 13.91 7.61 15.72; H150 13.04 8.60 16.91; H151 9.53 8.97 17.35; H152 9.54 6.55 17.44"}, "notes_on_the_results": {"doubts": ["In at least one state a bare dimer is flat, with opposed spins, where the clean face's are buckled. ", "The program warned of the lowest product in HSE06-D3(BJ) (dispersion reference change)."]}, "run_times": ["relaxations with the learned potential PET-MAD and D3(BJ) (152 atoms): 78 s on 8 vCPUs (AMD EPYC).", "r²SCAN+rVV10 relaxation in our DFT code, with the learned potential PET-MAD choosing the steps, 13 runs (152 atoms): 72 to 1,096 s each on 16 vCPUs (AMD EPYC, Intel Xeon).", "r²SCAN+rVV10 single point in our DFT code, with a search for lower electronic states, 16 runs (152 atoms): 233 to 1,253 s each on 16 vCPUs (AMD EPYC, Intel Xeon).", "search for the step's paths with the learned potential PET-MAD and D3(BJ) (152 atoms): 3,992 s on 16 vCPUs (AMD EPYC).", "r²SCAN+rVV10 search for saddles and their ends in our DFT code, with the learned potential PET-MAD choosing the steps (152 atoms): 5,488 s on 16 vCPUs (Intel Xeon).", "rev-vdW-DF2 single point in our DFT code, with a search for lower electronic states, 2 runs (152 atoms): 184 to 348 s each on 16 vCPUs (Intel Xeon).", "RPBE single point in our DFT code, with a search for lower electronic states, 2 runs (152 atoms): 220 to 232 s each on 16 vCPUs (AMD EPYC, Intel Xeon).", "HSE06-D3(BJ) single point in our DFT code, with a search for lower electronic states, 2 runs (152 atoms): 22 to 25 s each on one H100.", "rev-vdW-DF2 single points on 2 structures in our DFT code, with a search for lower electronic states (152 atoms): 315 s on 16 vCPUs (Intel Xeon).", "RPBE single points on 2 structures in our DFT code, with a search for lower electronic states (152 atoms): 381 s on 16 vCPUs (AMD EPYC).", "HSE06-D3(BJ) single points on 2 structures in our DFT code, with a search for lower electronic states (152 atoms): 43 s on one H100.", "r²SCAN+rVV10 force constants by finite differences in our DFT code, 3 runs (152 atoms): 971 to 10,424 s each on 16 vCPUs (AMD EPYC, Intel Xeon).", "search for the lowest product with the learned potential PET-MAD and D3(BJ) (152 atoms): 519 s on 16 vCPUs (AMD EPYC)."]}